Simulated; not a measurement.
{"formula": "BaSi2", "space_group": "P-3m1", "property": "Seebeck coefficient against doping and temperature", "of": {"carriers": "holes"}, "method": {"name": "Boltzmann equation at a constant relaxation time, on HSE06's bands with spin–orbit coupling", "program": "The DFT code and BoltzTraP2 26.3.1", "known_error": "In our tests on five undoped semimetals at 300 K, it had the wrong sign in two, and missed the measured coefficients by 8 to 79 μV/K, while it gave another, Fe₂VAl, a false gap of about 1 eV. In later tests with the DFT code on ScAs and WSi₂, whose bands overlap by over 1 eV, it had the right signs, and missed their small coefficients by up to 7 μV/K. Our only test on a doped crystal whose bands overlap by over 0.1 eV in r²SCAN was Cu₃SbSe₄, which is really a semiconductor, and there it missed measured coefficients by up to 370 μV/K. Our tests had bands that were fitted to HSE06's levels at fewer k-points."}, "notes": ["Each mass is that of one parabolic band with as many holes and the same conductivity or Seebeck coefficient. Those are of the holes alone, and count the undoped crystal's own among them.", "The values without an axis are for grains of all orientations side by side.", "While one sign of carrier conducts, the coefficient depends on how the relaxation time changes with energy, and not on its length. The second set of values has scattering in proportion to the density of states, which in doped crystals missed measurements by more, nearly always falling short, and sometimes had the wrong sign. Among undoped semimetals it had the measured sign in CoSi, NbP, NbAs, TaAs and ScAs, but on r²SCAN's bands not in Fe₂VAl.", "Doping only moves the Fermi level in the static crystal's bands, which is crude at 10²¹ per cm³. Phonon drag and polarons are left out, and whether the crystal can be so doped or so heated isn't calculated.", "The remaining notes are on the crystal's structure and ground state.", "The measured crystal that matches it was made under high pressure, and may be only metastable at normal pressure.", "A real form can lie above another if it is made at high pressure or temperature. DFT can also misrank two forms, as r²SCAN puts rutile above anatase, and hcp Co above bcc."], "caution": "Some of these results are doubtful; see the notes after them.", "values": {"net_doping_per_cm3": [1e+18, 1e+19, 1e+20, 1e+21], "seebeck_coefficient_microvolt_per_K": {"300 K": [-1, -1, -1, 0], "600 K": [-4, -4, -3, 0], "900 K": [-7, -7, -7, -2]}, "seebeck_coefficient_with_scattering_by_density_of_states_microvolt_per_K": {"300 K": [-6, -6, -5, -4], "600 K": [-14, -14, -13, -9], "900 K": [-20, -20, -20, -16]}, "seebeck_coefficient_by_axis_microvolt_per_K": {"a": {"300 K": [-3, -3, -3, -1], "600 K": [-8, -8, -7, -3], "900 K": [-12, -12, -12, -6]}, "c": {"300 K": [5, 5, 5, 4], "600 K": [7, 7, 8, 8], "900 K": [9, 9, 9, 11]}}, "conductivity_over_relaxation_time_1e18_per_ohm_m_s": {"300 K": [230, 230, 230, 230], "600 K": [230, 230, 230, 230], "900 K": [240, 240, 240, 230]}, "conductivity_over_relaxation_time_by_axis_1e18_per_ohm_m_s": {"a": {"300 K": [260, 260, 260, 250], "600 K": [260, 260, 260, 250], "900 K": [270, 270, 260, 250]}, "c": {"300 K": [180, 180, 180, 190], "600 K": [180, 180, 180, 190], "900 K": [180, 180, 180, 190]}}, "undoped_seebeck_coefficient_microvolt_per_K": {"300 K": -1, "600 K": -4, "900 K": -7}, "undoped_seebeck_coefficient_with_scattering_by_density_of_states_microvolt_per_K": {"300 K": -6, "600 K": -14, "900 K": -20}, "undoped_seebeck_coefficient_by_axis_microvolt_per_K": {"a": {"300 K": -3, "600 K": -8, "900 K": -12}, "c": {"300 K": 5, "600 K": 7, "900 K": 9}}, "undoped_conductivity_over_relaxation_time_1e18_per_ohm_m_s": {"300 K": 230, "600 K": 230, "900 K": 240}, "undoped_conductivity_over_relaxation_time_by_axis_1e18_per_ohm_m_s": {"a": {"300 K": 260, "600 K": 260, "900 K": 270}, "c": {"300 K": 180, "600 K": 180, "900 K": 180}}, "undoped_carriers_of_each_sign_per_cm3": {"300 K": 1.4e+21, "600 K": 1.5e+21, "900 K": 1.5e+21}, "fermi_level_below_the_valence_band_top_eV": {"300 K": [0.91, 0.91, 0.92, 1.02], "600 K": [0.91, 0.91, 0.92, 1.02], "900 K": [0.9, 0.9, 0.91, 1.01]}, "conductivity_mass_in_electron_masses": {"300 K": [0.44, 0.44, 0.44, 0.46], "600 K": [0.44, 0.44, 0.44, 0.46], "900 K": [0.45, 0.45, 0.45, 0.47]}, "seebeck_mass_in_electron_masses": {"300 K": [0.95, 0.96, 0.96, 0.96], "600 K": [0.89, 0.89, 0.9, 0.93], "900 K": [0.84, 0.84, 0.85, 0.9]}, "highest_power_factor_over_relaxation_time_1e10_W_per_m_K2_s": {"300 K": 0.0016}, "doping_at_that_power_factor_per_cm3": {"300 K": 1e+21}, "seebeck_coefficient_at_that_power_factor_microvolt_per_K": {"300 K": 0}, "overlap_of_these_bands_eV": 1.44}, "structure": {"cell": {"a": 4.058, "c": 5.37}, "sites": [["Ba", "1a", 0, 0, 0], ["Si", "2d", "1/3", "2/3", 0.4365]], "relaxed_in": "r²SCAN", "starting_structure": "a measured one from the Crystallography Open Database"}, "ground_state": {"method": "r²SCAN", "program": "dft", "energy_above_hull_meV_per_atom": 31, "magnetic_order": "none"}, "notes_on_the_results": {"notes": ["Those differ slightly, which adds to the error of any difference between the runs, and can by itself fail a check.", "HSE06's levels were calculated at every k-point. A rough fit to them, from r²SCAN's bands, served only to choose the first of those k-points.", "The bands have an overlap of 1.44 eV, against an overlap of 1.27 eV in r²SCAN with spin–orbit coupling. A narrow gap or an overlap can change much with the method, and these results with it.", "Within 0.3 eV of their top, the valence bands have maxima at a point near k = (0.04, 0.03, 0.47) (12 valleys). Here k is in the reciprocal axes of the conventional cell. Valleys with a barrier of under 15 meV between them count as one. Where two bands cross, the interpolation can make the crossing look like a valley.", "The sums count the calculated bands' states within 1.2 eV of the band edges, with BoltzTraP2's limit on the Fermi function's argument (fd._FD_XMAX) set to 60. For the second set, our script finds the mean squared velocity at each energy in bins of 0.005 meV, on up to eight randomly shifted k-meshes.", "BoltzTraP2 interpolated the bands from 786 k-points that symmetry leaves distinct, and misses further points in and around the overlap by about 3 meV. As a check, the sums were repeated with those further points in the interpolation, and on a coarser mesh of the interpolated bands, each time with other random shifts. That changes the given tables of Seebeck coefficients and conductivities by 1% or less, with a coefficient's size taken as at least 86 μV/K and at most 500.", "If the real crystal has a gap, even HSE06 may leave it too narrow or closed, since the structure was relaxed without one, which can move the bonds that set it.", "The undoped crystal's own electrons and holes change the coefficient by 10 μV/K or more up to 10²¹ per cm³ at 300 K, up to 10²¹ at 600 K and up to 10²¹ at 900 K, and the second set's often at heavier doping and lower temperature too. Those values, of which some even have their sign reversed, hang on the overlap, and on giving electrons and holes the same relaxation time.", "The undoped values hang on the overlap, and the coefficient above all on the assumption that electrons and holes have the same relaxation time.", "The highest power factor is sought among the dopings of 10¹⁷ to 10²¹ per cm³ that give the coefficient the carriers' own sign, and leave the Fermi level within 0.5 eV of the overlap. At 300 K it is still rising at one of those limits. At 600 and 900 K there is no such doping. At 300 K its coefficient is under 100 μV/K in size, so the carriers' own conduction of heat would leave a poor thermoelectric.", "The remaining notes are on the crystal's structure and ground state.", "The crystal lies 31 meV per atom above another structure of this formula, one from the Materials Project in space group Pnma."]}, "run_times": {"this_property": ["r²SCAN+SOC single point with band energies, 5 runs (3 atoms, 800 k-points): from 4 s (bands at 51 k-points) to 11 s (bands at 216 k-points) on 16 vCPUs (AMD EPYC), summing to 44 s.", "r²SCAN+SOC single point with band energies, 3 runs (3 atoms, 800 k-points): from 12 s (bands at 4 k-points) to 15 s (bands at 17 k-points) on 4 vCPUs (AMD EPYC), summing to 41 s.", "Gaussian-process model of a hybrid's correction to the bands, 5 runs: 1 to 2 s each on 4 vCPUs (AMD EPYC), summing to 9 s.", "HSE06+SOC single point with band energies, 4 runs (3 atoms, 100 k-points, light settings): from 25 s to 28 s (both of those: bands at 20 k-points) on 16 vCPUs (AMD EPYC), summing to 1.8 min.", "HSE06+SOC single point with band energies, 5 runs (3 atoms, 100 k-points, light settings): from 68 s (bands at 3 k-points) to 89 min (bands at 415 k-points) on 16 vCPUs (Intel Xeon), summing to 2.9 h.", "BoltzTraP2, band interpolation and Boltzmann transport, 3 runs (3 atoms, 5 bands): from 69 s (826 irreducible k-points) to 87 s (786 irreducible k-points) on 4 vCPUs (AMD EPYC), summing to 3.9 min.", "BoltzTraP2, band interpolation and search for valleys (3 atoms, 5 bands, 786 irreducible k-points): 56 s on 4 vCPUs (AMD EPYC).", "Together these used 48 vCPU-hours."]}}